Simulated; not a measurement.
{"formula": "Cu2GeS3", "space_group": "Cc", "property": "dielectric response", "method": {"name": "r²SCAN perturbation theory, at 0 K", "program": "dft", "known_error": "In our tests against measurements, in r²SCAN, electronic permittivities over 5, in transition metals' compounds, were typically 16% too high (12 crystals), and static ones under 20 in those compounds were 13% off (10, mostly measured at room temperature)."}, "notes": ["In our tests on crystals that have gaps under 1.5 eV and no Pb or Bi, the electronic permittivity was up to 40% off.", "Our six compounds of Cu had electronic permittivities 15 to 38% too high.", "The indices and the reflectance, at normal incidence, hold well below the gap and above the vibrations, and the polarisability is by Clausius and Mossotti's relation. A single permittivity is a mean over directions, and the single index and the reflectance follow from the mean electronic permittivity. The principal indices are listed lowest first, and the birefringence is their spread.", "Tensors have x along a and y in the plane of a and b, and a Born tensor is that of the atom at its site's listed position, with a row for each direction of the field. An element's sites are numbered in the structure's order.", "The listed frequencies are harmonic, at Γ and transverse, with each degenerate set given once. Stability away from Γ wasn't calculated.", "The static permittivity is for a cell that keeps its shape, so it leaves out any part from a piezoelectric strain.", "The remaining notes are on the crystal's structure and ground state.", "r²SCAN puts Cu's and Ag's filled d levels too high, so such a compound's gap is typically 0.6 to 1.1 eV too narrow, and can close."], "structure": {"cell": {"a": 6.423, "b": 11.212, "c": 6.443, "beta": 109.04}, "sites": [["Cu", "4a", 0, 0.0847, 0], ["Cu", "4a", 0.0039, 0.2523, 0.4994], ["Ge", "4a", 0.0199, 0.4125, 0.0187], ["S", "4a", 0.3793, 0.0823, 0.1329], ["S", "4a", 0.3806, 0.2471, 0.626], ["S", "4a", 0.3839, 0.4155, 0.1242]], "relaxed_in": "r²SCAN", "starting_structure": "a calculated one from the Materials Project"}, "values": {"static_permittivity": 13.9, "electronic_permittivity": 11.5, "ionic_permittivity": 2.38, "refractive_index": 3.39, "principal_refractive_indices": [3.275, 3.375, 3.519], "birefringence": 0.243, "reflectance_below_the_gap": 0.297, "electronic_polarisability_Å3_per_formula_unit": 20.4, "static_permittivity_tensor": [[12.5, 0, -1.0], [0, 13.5, 0], [-1.0, 0, 15.6]], "electronic_permittivity_tensor": [[10.8, 0, -0.4], [0, 11.4, 0], [-0.4, 0, 12.3]], "born_charges_e": [{"site": "Cu1", "mean": 0.71, "tensor": [[0.56, -0.3, -0.05], [0.31, 0.79, 0], [-0.16, -0.01, 0.78]]}, {"site": "Cu2", "mean": 0.75, "tensor": [[0.78, -0.2, 0.08], [0.34, 0.64, 0.18], [0.07, -0.39, 0.81]]}, {"site": "Ge", "mean": 3.06, "tensor": [[2.96, -0.02, -0.21], [-0.23, 2.95, -0.5], [-0.35, 0.3, 3.26]]}, {"site": "S1", "mean": -1.79, "tensor": [[-0.93, 0.68, 0.41], [0.58, -1.69, -1.24], [0.56, -1.19, -2.73]]}, {"site": "S2", "mean": -1.31, "tensor": [[-1.38, 0.32, 0.16], [0.28, -1.6, -0.34], [0.18, -0.06, -0.96]]}, {"site": "S3", "mean": -1.41, "tensor": [[-2.0, -0.04, -0.4], [0.04, -1.09, 0.02], [-0.3, -0.03, -1.15]]}], "infrared_active_frequencies_cm-1": [68, 68, 72, 81, 92, 93, 103, 107, 113, 119, 151, 154, 161, 164, 180, 249, 251, 255, 264, 270, 282, 282, 288, 289, 296, 298, 314, 320, 327, 367, 371, 395, 398], "permittivity_that_each_adds": [0.0, 0.01, 0.0, 0.01, 0.03, 0.0, 0.05, 0.0, 0.01, 0.01, 0.01, 0.0, 0.0, 0.01, 0.0, 0.66, 0.08, 0.06, 0.08, 0.14, 0.12, 0.06, 0.22, 0.04, 0.0, 0.21, 0.12, 0.01, 0.02, 0.09, 0.05, 0.21, 0.06], "other_optical_frequencies_cm-1": [], "highest_polar_longitudinal_frequency_cm-1": 408}, "ground_state": {"method": "r²SCAN", "program": "dft", "energy_above_hull_meV_per_atom": 9, "magnetic_order": "none"}, "notes_on_the_results": {"notes": ["Of the 2.38 that the ions add to the mean permittivity, 0.66 comes from the vibration at 249 cm⁻¹ (kinetic energy 70% S and 20% Cu), 0.22 from that at 288 cm⁻¹ (88% S) and 0.21 from that at 395 cm⁻¹ (69% S and 31% Ge). The polar vibrations' mean frequency, weighted by what each adds and taken over inverse squares, is 258 cm⁻¹. That leaves out those under 103 cm⁻¹, which together add only 0.06.", "The lowest optical vibration's kinetic energy is 69% Cu, 20% S and 11% Ge, and the highest one's 69% S and 30% Ge."]}, "run_times": {"this_property": ["r²SCAN DFPT Γ-point phonons, permittivity and Born charges with their ground state (12 atoms, 192 k-points, 896-point k-mesh for the field's response in a reduced basis): 17 min on 16 vCPUs (AMD EPYC).", "r²SCAN DFPT permittivity and Born charges with their ground state (12 atoms, 9×9×9 k-mesh, 3,584-point k-mesh for the field's response in a reduced basis): 38 min on 32 vCPUs (Intel Xeon).", "Together these used 25 vCPU-hours."]}}